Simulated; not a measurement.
{"formula": "Sr5Bi2O2", "space_group": "P4/mmm", "property": "orbital make-up of the electronic states", "method": {"name": "r²SCAN+rVV10, with Löwdin's projections of the states", "program": "our DFT code", "known_error": "In our tests on 61 crystals, our DFT code and VASP agreed within 0.05 eV on a centre and 1 point on a share nine times in ten, but another choice of orbitals often changes a share by 10 to 60% of itself, and typically moves a centre by 0.1 eV, or by 0.3 for an early metal's d and 0.7 for a metal's p."}, "notes": ["Our DFT code projects the states on free atoms' orbitals, made orthogonal by Löwdin's method, and our own script averages over energy, so counts and shares are approximate.", "A shell's centre is the mean energy of the middle 80% of its filled states, over all its element's atoms, and its marks are the means around their 10% and 90% points. Its count includes its share of the bonds, so a formally empty shell has one too.", "What a shell has below the lowest energy that is counted, as in the 2s bands of N, O and F, is left out, so its count can be short.", "Energies are from the valence-band top, and states are counted down to −12 eV, or −17 for Bi 6s. A shell may have gaps between its marks, so its centre is a mean and needn't be a level. Weight in a distant band can pull a mark far out, and the centre too.", "The shares of the highest filled and the lowest empty state are means over any states that are degenerate with them. Those within 0.3 eV can differ, since a flatter band nearby can outweigh that state.", "The rest of the states lies in shells that aren't named, such as most elements' outer s, or in no orbital, as between the atoms. Most metals' empty p shells aren't projected on, so their neighbours' counts and shares take in part of that weight.", "The empty d shell of Sr is projected on for the shares, and not for the counts.", "The d shell of Sr is wide enough to take in part of the neighbours' states, so its weight in the filled states can be too high.", "These states are calculated without spin–orbit coupling, which would split Bi 6p, and could mix or swap the make-up of the band edges.", "The remaining notes are on the crystal's structure and ground state.", "The ground state's two gaps alone don't show whether spin–orbit coupling has inverted the bands.", "Without spin–orbit coupling, the gap in r²SCAN+rVV10 of a compound of Pb, Bi or Po can be far wider than the real one, as it is in PbTe and Bi₂Te₃.", "With spin–orbit coupling a gap in r²SCAN+rVV10 is usually too narrow, unless the bands are inverted, so it needn't be nearer the real one than the gap without."], "structure": {"cell": {"a": 5.063, "c": 10.015}, "sites": [["Sr", "1a", 0, 0, 0], ["Sr", "4i", 0, 0.5, 0.2794], ["Bi", "1c", 0.5, 0.5, 0], ["Bi", "1d", 0.5, 0.5, 0.5], ["O", "2g", 0, 0, 0.2404]], "relaxed_in": "r²SCAN+rVV10", "starting_structure": "a calculated one from the Alexandria database"}, "values": {"filled_shells": {"Bi 6s": {"electrons_per_atom": 1.8, "centre_eV": -9.75, "lower_mark_eV": -9.9, "upper_mark_eV": -9.7}, "Bi 6p": {"electrons_per_atom": 4.9, "centre_eV": -1.18, "lower_mark_eV": -2.1, "upper_mark_eV": -0.6}, "O 2p": {"electrons_per_atom": 5.4, "centre_eV": -2.78, "lower_mark_eV": -3.3, "upper_mark_eV": -2.1}}, "shares_within_0.3_eV_of_the_valence_band_top_percent": {"Bi 6p": 83, "Sr 4d": 12, "O 2p": 3, "the rest": 3}, "shares_within_0.3_eV_of_the_conduction_band_bottom_percent": {"Sr 4d": 87, "Bi 6p": 3, "Bi 6s": 3, "the rest": 6}, "shares_of_the_highest_filled_state_percent": {"Bi 6p": 95, "O 2p": 3, "the rest": 3}, "shares_of_the_lowest_empty_state_percent": {"Sr 4d": 91, "Bi 6s": 3, "the rest": 5}}, "ground_state": {"method": "r²SCAN+rVV10", "program": "our DFT code", "energy_above_hull_meV_per_atom": 61, "magnetic_order": "none"}, "run_times": {"this_property": ["Our DFT code, r²SCAN+rVV10 single point with density of states, 2 runs (9 atoms, 108 k-points, 726-point k-mesh for the density of states): 11 to 13 s each on 16 vCPUs (AMD EPYC).", "Of these, the runs added for the analysis of the shells (methods run: r²SCAN+rVV10) used 2.9 vCPU-minutes.", "Of these, the runs added for the analysis of the band edges (methods run: r²SCAN+rVV10) used 3.5 vCPU-minutes.", "A calculation may also rest on runs that weren't added for it."]}}